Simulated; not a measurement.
{"step": "the O vacancy + H₂ → 2 H on its cations", "site": "a vacancy of O", "place": "6.7 Å into the amorphous InGaZn₄O₇ from interface 2, amorphous InGaZn₄O₇ over amorphous Al₂O₃", "stack": "amorphous Al₂O₃ on amorphous InGaZn₄O₇", "series": ["the reactions of one O vacancy (at O71, a vacancy of O) in a stack of amorphous Al₂O₃ on amorphous InGaZn₄O₇, by the reagent", "the step the O vacancy + H₂ → 2 H on its cations, at the O vacancy of amorphous InGaZn₄O₇ in a stack of amorphous Al₂O₃ on amorphous InGaZn₄O₇, by its depth at interface 2, amorphous InGaZn₄O₇ over amorphous Al₂O₃"], "model": "The clean cell has 273 atoms and is 11.0 × 11.0 Å in the plane. It repeats 14 Å of amorphous InGaZn₄O₇ and 11 Å of amorphous Al₂O₃, with no vacuum. The periodic stack has 14 Å of amorphous InGaZn₄O₇ and 11 Å of amorphous Al₂O₃, with two abrupt interfaces and no hydrogen. Both glasses were melted and quenched together, with walls to keep their cations from mixing, on the learned potential NEP89, and then annealed on the learned potential PET-MAD, while a restraint kept the layers from polarising along the normal. This one was chosen from 10 that r²SCAN relaxed, by their energies, gaps, built-in fields and odd coordinations. r²SCAN aged it by keeping whichever of 490 local disturbances lowered it, and relaxed its atoms and its period at a fixed area. The disorder of so small a cell leaves a built-in field of about 0.6 V/nm in the amorphous Al₂O₃, in r²SCAN. It is one model of many possible local structures.", "method": "Plane-wave PAW DFT in our DFT code, with waves that fade out about a cutoff of 510 eV and end at 561, the one k-point (¼, ¼, ¼) and 0.01 eV of Gaussian smearing. A model of springs sketched routes for this step, with its possible partners and the sides from which they meet. A learned potential followed those, and proposed 3 routes. The meta-GGA r²SCAN took a single point at each one's top, and relaxed the ends of each, with all atoms free in a fixed lattice. It ran a climbing-image nudged elastic band of five inner images on 1 of them. The screened hybrid HSE06 then relaxed that route's ends and band again. The values in the double range-separated hybrid HISS are single points on HSE06's structures. The values in r²SCAN+rVV10 and the GGA RPBE are single points on r²SCAN's structures. The periodic images of each stage's fitted dipole are removed by this study's own model of layered dielectrics. Every functional's start, top and end were solved with a search for lower electronic states. This is one step at one site of one model, and another mechanism can be lower. The energies have no vibrations, tunnelling or temperature.", "known_errors": "Against 10 measured activation energies of H₂'s reaction with dangling bonds and of the H's loss, with zero-point terms, HSE06 was 0.35 eV off on average (16% of their size). That missed our marks, but beat predicting no change between like cases. The others' mean misses were: HISS 0.36 eV (17%), r²SCAN 0.39 eV (18%). At the Si and Ge of a channel, its barriers counted from H₂ in the gas were on average 0.33 eV too low (21%), and its energies to free an H atom 0.48 eV too high (18%). Some of the measured barriers count from H₂ dissolved in the oxide, which could move that first error by 0.1 eV (6%) either way. Those are all in Si, SiGe, SiC or SiO₂, and no other material's, passivant's or step's energy was checked. In 162 cases drawn at random, a wider search from another seed found a top over 0.1 eV lower in r²SCAN for 11, by up to 1.05 eV (65% of its barrier). In 124 cases, VASP's r²SCAN barrier on the same structures differed by 0.01 eV on average (0.9%). A site alone was relaxed once from the clean stack's structure, with no search for lower forms. ", "notes": ["In r²SCAN another route's end, with the products placed otherwise, lies 0.29 eV under this one's, so the barrier from there is that much higher."], "conventions": "The reaction energy is the end's less the start's. Each is this route's own local minimum, with the reactants or the products side by side, and their lowest form can lie well under it. Atoms keep their numbers in the clean stack, but for added ones and the site's own H, which follow those, and z runs across the layers. Each near atom is given in one periodic image, so a bond may cross the cell's edge. An IAO charge is an atom's charge in our DFT code's intrinsic atomic orbitals.", "bonds_in_HSE06": {"broken": ["Ga2–In18", "H274–H275"], "formed": ["Ga2–H275", "In16–H274", "In18–H275", "Zn56–H274"]}, "barrier_eV": {"HSE06": 0.82, "HISS": 0.91, "r²SCAN": 0.76, "r²SCAN+rVV10": 0.76, "RPBE": 0.76}, "reverse_barrier_eV": {"HSE06": 0.97, "HISS": 1.19, "r²SCAN": 0.88, "r²SCAN+rVV10": 0.86, "RPBE": 0.69}, "reaction_energy_eV": {"HSE06": -0.15, "HISS": -0.29, "r²SCAN": -0.12, "r²SCAN+rVV10": -0.1, "RPBE": 0.06}, "eV over the neutral site alone and H₂ in the gas": {"start": {"HSE06": 0.76, "HISS": 0.7, "r²SCAN": 0.64, "r²SCAN+rVV10": 0.52, "RPBE": 1.2}, "top": {"HSE06": 1.58, "HISS": 1.61, "r²SCAN": 1.4, "r²SCAN+rVV10": 1.28, "RPBE": 1.95}, "end": {"HSE06": 0.61, "HISS": 0.42, "r²SCAN": 0.51, "r²SCAN+rVV10": 0.42, "RPBE": 1.26}}, "agreement_of_the_functionals": {"spread_of_the_barrier": "0.15 eV, or 18% of HSE06's barrier", "all_give_the_reaction_energy_one_sign": false}, "paths": {"HSE06": {"distance_along_it_angstrom": [0.0, 0.57, 1.13, 1.81, 2.36, 3.05, 3.72], "uncorrected_energy_eV": [0.0, 0.03, 0.1, 0.34, 0.82, 0.05, -0.15], "lengths_angstrom": {"Ga2–In18": [2.8, 2.82, 2.82, 2.9, 3.05, 3.27, 3.44], "Ga2–H274": [2.93, 3.07, 3.04, 2.84, 2.78, 3.01, 3.04], "Ga2–H275": [3.06, 2.6, 2.44, 2.23, 1.91, 1.68, 1.67], "In16–H274": [2.35, 2.39, 2.31, 2.18, 1.98, 1.89, 1.94], "In18–H275": [3.35, 3.04, 2.81, 2.47, 2.23, 1.99, 1.95], "Zn56–H274": [2.64, 2.58, 2.37, 2.21, 2.15, 2.0, 1.74], "H274–H275": [0.75, 0.76, 0.76, 0.78, 1.12, 1.93, 2.23]}}, "r²SCAN": {"distance_along_it_angstrom": [0.0, 0.87, 1.05, 1.81, 2.69, 3.29, 3.99], "uncorrected_energy_eV": [0.0, 0.06, 0.06, 0.18, 0.76, 0.14, -0.13], "lengths_angstrom": {"Ga2–In18": [2.78, 2.79, 2.78, 2.82, 3.03, 3.21, 3.41], "Ga2–H274": [2.88, 3.15, 3.13, 2.94, 2.76, 2.94, 3.03], "Ga2–H275": [3.02, 2.49, 2.49, 2.32, 1.87, 1.67, 1.66], "In16–H274": [2.34, 2.35, 2.34, 2.24, 1.98, 1.91, 1.95], "In18–H275": [3.36, 3.11, 3.12, 2.65, 2.22, 2.0, 1.94], "Zn56–H274": [2.66, 2.44, 2.39, 2.28, 2.12, 1.95, 1.72], "H274–H275": [0.75, 0.75, 0.75, 0.77, 1.13, 1.82, 2.22]}}}, "hydrogen's_vibrations_in_r²SCAN": {"moving_atoms_with_all_others_held": ["H274", "H275"], "harmonic_modes_per_cm": {"start": [330, 423, 500, 678, 837, 4190], "top": ["975i", 592, 781, 968, 1093, 1221], "end": [532, 624, 756, 1020, 1479, 1598], "H₂ in the gas": [4437]}, "zero_point_energy_to_add_eV": {"barrier": {"H": -0.143, "D": -0.101}, "top_over_H₂_in_the_gas": {"H": 0.01, "D": 0.01}, "reverse_barrier": {"H": -0.084, "D": -0.059}, "reaction_energy": {"H": -0.059, "D": -0.042}}}, "rates": {"about": "Estimates as (kT/h) exp(−barrier/kT), with any zero-point term above, and with no entropy or tunnelling. They are for atoms that already lie as at that end, so the supply of a reactant isn't in them. A barrier under 0.15 eV has none, nor has a path with no top between its ends, or an end that is held or that lies over a dip. The isotope ratio is from the harmonic partition functions of the modes above. An error of 0.1 eV is a factor of 18 at 125 °C, and of 6 at 400 °C.", "forward at 125 °C": {"log10_per_second": {"HSE06": 4.3, "HISS": 3.2, "r²SCAN": 5.1, "r²SCAN+rVV10": 5.1, "RPBE": 5.1}, "spread_in_decades": 1.9, "rate_over_that_with_D_for_every_moving_H": 4.8}, "forward at 400 °C": {"log10_per_second": {"HSE06": 8.1, "HISS": 7.4, "r²SCAN": 8.5, "r²SCAN+rVV10": 8.5, "RPBE": 8.5}, "spread_in_decades": 1.1, "rate_over_that_with_D_for_every_moving_H": 2.9}, "reverse at 125 °C": {"log10_per_second": {"HSE06": 1.7, "HISS": -1.1, "r²SCAN": 2.8, "r²SCAN+rVV10": 3.1, "RPBE": 5.2}, "spread_in_decades": 6.3, "rate_over_that_with_D_for_every_moving_H": 2.2}, "reverse at 400 °C": {"log10_per_second": {"HSE06": 6.5, "HISS": 4.9, "r²SCAN": 7.2, "r²SCAN+rVV10": 7.3, "RPBE": 8.6}, "spread_in_decades": 3.7, "rate_over_that_with_D_for_every_moving_H": 1.7}}, "electrons_in_HSE06": {"gap of amorphous InGaZn₄O₇, eV": 2.47, "start": {"iao_charges": {"H274": 0.05, "H275": -0.01, "Ga2": 0.55, "Zn56": 1.45, "In18": 0.74}, "localised orbitals over the valence edge of amorphous InGaZn₄O₇": [{"eV": 0.64, "spin": "both", "filling": 1.0, "largest_shares": {"In18": 0.19, "Ga2": 0.19, "O105": 0.12, "O224": 0.06}}]}, "top": {"iao_charges": {"H274": -0.24, "H275": -0.04, "Ga2": 0.66, "Zn56": 1.46, "In18": 0.92}, "localised orbitals over the valence edge of amorphous InGaZn₄O₇": [{"eV": 0.91, "spin": "both", "filling": 1.0, "largest_shares": {"H274": 0.22, "H275": 0.14, "Ga2": 0.09, "In18": 0.08}}]}, "end": {"iao_charges": {"H274": -0.41, "H275": -0.24, "Ga2": 0.82, "Zn56": 1.45, "In18": 1.08}, "localised orbitals over the valence edge of amorphous InGaZn₄O₇": [{"eV": -0.05, "spin": "both", "filling": 1.0, "largest_shares": {"H274": 0.14, "O93": 0.07, "O86": 0.05, "O112": 0.05}}]}}, "ends_in_HSE06": {"start": [{"atom": "H274", "bonds_angstrom": {"H275": 0.754}}, {"atom": "H275", "bonds_angstrom": {"H274": 0.754}}, {"atom": "Ga2", "bonds_angstrom": {"O208": 1.833, "O119": 1.862, "O121": 1.922, "In18": 2.799}, "bond_angles_degrees": [100.5, 100.9, 101.4, 105.6, 117.2, 128.4]}, {"atom": "Zn56", "bonds_angstrom": {"O125": 1.868, "O93": 1.877, "O121": 1.966}, "bond_angles_degrees": [113.8, 116.8, 126.6]}, {"atom": "In18", "bonds_angstrom": {"O99": 2.205, "O224": 2.226, "O108": 2.249, "O105": 2.275, "Ga2": 2.799}}], "end": [{"atom": "H274", "bonds_angstrom": {"Zn56": 1.741, "In16": 1.941}, "bond_angles_degrees": [156.8]}, {"atom": "H275", "bonds_angstrom": {"Ga2": 1.674, "In18": 1.953}, "bond_angles_degrees": [142.5]}, {"atom": "Ga2", "bonds_angstrom": {"H275": 1.674, "O208": 1.798, "O119": 1.81, "O121": 1.837}, "bond_angles_degrees": [102.3, 103.6, 109.8, 111.6, 111.7, 117.2]}, {"atom": "Zn56", "bonds_angstrom": {"H274": 1.741, "O93": 1.917, "O125": 1.938, "O121": 2.125}, "bond_angles_degrees": [89.5, 94.0, 98.2, 113.8, 114.4, 145.4]}, {"atom": "In18", "bonds_angstrom": {"H275": 1.953, "O99": 2.103, "O224": 2.119, "O108": 2.134, "O105": 2.137}}]}, "near_atoms_in_HSE06_angstrom": {"start": {"H275": [0.94, -1.04, -0.63], "H274": [1.51, -0.75, -0.24], "Ga2": [-0.28, 0.47, 1.73], "Zn56": [-0.54, -2.08, 0.75], "In18": [-1.52, 1.23, -0.67], "In16": [1.58, 0.47, -2.24], "O121": [0.51, -1.22, 2.18], "O99": [-0.02, 1.96, -2.11], "O86": [2.6, 1.22, -0.6], "O119": [0.98, 1.64, 2.44], "O125": [-2.39, -2.01, 1.03], "O83": [0.22, -0.97, -2.86], "O105": [-1.5, 2.82, 0.95], "O224": [-2.78, -0.12, -1.91], "O93": [0.38, -3.25, -0.38], "O208": [-1.7, 0.53, 2.88], "Zn51": [2.58, 1.65, 1.33], "Zn49": [2.22, -2.21, 1.97], "Zn57": [0.28, 3.37, 1.68], "Zn30": [2.24, -3.05, -0.84], "Zn41": [-3.34, -0.55, 1.97], "O76": [3.37, -1.99, 0.4], "O271": [3.58, -0.85, -2.3], "O108": [-2.94, 2.76, -1.5], "In13": [4.44, -0.21, -0.44], "Zn60": [-0.99, -4.12, -1.44], "Zn27": [-2.12, -3.69, 2.09], "In15": [0.08, -1.68, 4.32], "O253": [-1.32, -4.95, 0.9]}, "top, those over 0.1 Å from the start": {"H275": [0.0, 0.0, 0.0], "H274": [0.74, -0.66, -0.52], "Ga2": [-0.22, 0.47, 1.83], "Zn56": [-0.43, -2.03, 0.65], "In18": [-1.61, 1.36, -0.73], "In16": [1.56, 0.3, -2.04], "O125": [-2.28, -1.95, 1.0], "O83": [0.19, -0.97, -3.03], "Zn30": [2.25, -2.94, -0.87], "O108": [-3.01, 2.83, -1.54], "Zn60": [-0.94, -4.11, -1.54], "O253": [-1.26, -4.99, 1.0]}, "end, those over 0.1 Å from the start": {"H275": [-0.66, 0.42, 0.44], "H274": [0.86, -0.88, -0.54], "Ga2": [-0.13, 0.41, 2.03], "Zn56": [-0.31, -1.78, 0.38], "In18": [-1.68, 1.47, -0.84], "In16": [1.51, 0.26, -1.97], "O121": [0.55, -1.28, 2.26], "O119": [1.07, 1.68, 2.5], "O125": [-2.16, -1.88, 0.95], "O83": [0.16, -0.97, -3.05], "O105": [-1.5, 2.77, 0.84], "O93": [0.37, -3.41, -0.37], "O108": [-3.08, 2.89, -1.61], "Zn60": [-0.94, -4.11, -1.56], "Zn27": [-1.94, -3.53, 2.05], "In15": [0.14, -1.72, 4.4], "O253": [-1.28, -5.08, 1.15]}}, "run_times": ["r²SCAN relaxation in our DFT code (273 atoms): 41 s on 16 vCPUs (AMD EPYC).", "r²SCAN single point with a search for lower states in our DFT code, 5 runs (272 to 274 atoms): 135 to 317 s each on 16 vCPUs (AMD EPYC, Intel Xeon).", "sketches of the reaction's routes from a model of springs: 5 s on 2 vCPUs (AMD EPYC).", "searches for saddles and their ends with a learned potential, and not DFT (274 atoms): 96 s on one shared H100.", "r²SCAN single point in our DFT code, 3 runs (274 atoms): 63 to 79 s each on 16 vCPUs (Intel Xeon).", "r²SCAN relaxation of a reaction's end in our DFT code, 7 runs (272 to 274 atoms): 71 to 276 s each on 16 vCPUs (AMD EPYC, Intel Xeon).", "r²SCAN elastic band in our DFT code (274 atoms): 887 s on 16 vCPUs (AMD EPYC).", "HSE06 relaxation in our DFT code (273 atoms): 400 s on 16 vCPUs (AMD EPYC).", "HSE06 single point with a search for lower states in our DFT code (273 atoms): 607 s on 32 vCPUs (AMD EPYC).", "HSE06 relaxation of a reaction's end in our DFT code, 3 runs (272 to 274 atoms): 16 to 19 s each on one H200.", "HSE06 elastic band in our DFT code (274 atoms): 109 s on one H200.", "HSE06 single point with a search for lower states in our DFT code, 4 runs (272 to 274 atoms): 36 to 48 s each on one H200.", "HISS single point with a search for lower states in our DFT code, 4 runs (272 to 274 atoms): 53 to 102 s each on one H200.", "HISS single point with a search for lower states in our DFT code (273 atoms): 625 s on 32 vCPUs (AMD EPYC).", "RPBE single point with a search for lower states in our DFT code, 5 runs (272 to 274 atoms): 90 to 260 s each on 16 vCPUs (AMD EPYC, Intel Xeon).", "r²SCAN+rVV10 single point with a search for lower states in our DFT code, 5 runs (272 to 274 atoms): 114 to 387 s each on 16 vCPUs (AMD EPYC, Intel Xeon).", "r²SCAN displacements of hydrogen in our DFT code, 3 runs (274 atoms): 403 to 640 s each on 16 vCPUs (Intel Xeon)."]}